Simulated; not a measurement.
{"formula": "Mn2FeSn3", "space_group": "Cmmm", "property": "relaxed structure and formation energy", "method": {"name": "r²SCAN", "program": "dft", "known_error": "On magnetic metals in our tests, it missed measured formation enthalpies by 0.08 eV per atom and volumes by 2% on average. Its competing phases and elements may have used any of our builds. Put on one zero, their energies agreed within 0.13 meV per atom in nine of ten, but about one magnetic run in fifty ended in another state."}, "notes": ["The hull is built from a list of measured and predicted phases of these elements, in the same method. Most of those were relaxed by a learned potential and then loosely by DFT, which in a few left the potential's cell as it was.", "In our tests the cohesive energies of 22 transition metals missed by 0.4 eV per atom on average, and a compound carries its elements' errors in proportion.", "The states at the Fermi level are averaged over about 0.1 eV.", "A label such as Sn1 counts that element's sites, in the structure's order.", "Our list of phases has no other structure of this formula, so none was compared.", "r²SCAN puts the magnetic metals Cr, Fe and Co too low in energy beside many of their compounds, so one that has been made can seem unstable, most of all where that element is among its competing phases. In our tests, the formation energies of CoSb, Co₂P, Zr₂Co, HfCo₂, FeGe, FeSi and Cr₃Si lay about 0.1 to 0.2 eV per atom above measured ones, but those of Pt's alloys with Cr or Fe (CrPt₃, FePt, FePt₃ and Fe₃Pt) lay about as far below. r²SCAN puts grey tin, the reference for Sn, about 0.1 eV per atom too far below white tin, the metal (against the real difference in Mehl et al., arXiv:2010.07168). So a metal's formation energy can be about 0.1 eV too high for each Sn atom, as our fit to measured intermetallics also finds, with a wide scatter. That changes its energy above the hull only where elemental Sn is a competing phase.", "r²SCAN can give a metal moments that are too large, or that the real one lacks, and can choose the wrong order.", "r²SCAN's large moments on Mn made several metals' volumes over 5% too large in our tests."], "caution": "Some of these results are doubtful; see the notes after them.", "structure": {"cell": {"a": 5.429, "b": 9.352, "c": 4.57}, "sites": [["Mn", "4e", 0.25, 0.25, 0], ["Fe", "2a", 0, 0, 0], ["Sn", "2b", 0.5, 0, 0], ["Sn", "4j", 0, 0.1644, 0.5]], "relaxed_in": "r²SCAN", "before_relaxation": {"source": "a calculated one from the Open Quantum Materials Database", "space_group": "Cmmm", "cell": {"a": 5.335, "b": 9.208, "c": 4.468}, "sites": [["Mn", "4e", 0.25, 0.25, 0], ["Fe", "2a", 0, 0, 0], ["Sn", "2b", 0.5, 0, 0], ["Sn", "4j", 0, 0.1665, 0.5]]}}, "values": {"formation_energy_eV_per_atom": -0.016, "energy_above_hull_meV_per_atom": 18, "cohesive_energy_eV_per_atom": 3.5, "band_gap_eV": 0.0, "states_at_fermi_level_per_eV_per_atom": 0.38, "unenhanced_sommerfeld_coefficient_mJ_per_K2_per_mol_of_atoms": 0.89, "density_g_per_cm3": 7.47, "volume_Å3_per_atom": 19.34, "magnetic_order": "antiferromagnetic", "kind_of_order_is_decided_in_this_method": null, "net_moment_μB_per_formula_unit": 0.0, "formation_energy_with_spin_orbit_eV_per_atom": -0.015, "band_gap_with_spin_orbit_eV": 0.0, "states_at_fermi_level_with_spin_orbit_per_eV_per_atom": 0.38, "dimensions_of_bonding": 3, "is_polar": false, "nearest_neighbours_Å": {"Mn–Fe": 2.7, "Mn–Sn": 2.7, "Fe–Sn": 2.71}, "neighbours": {"Mn": "2 Fe at 2.70 Å, 6 Sn (2 at 2.70 and 4 at 2.78 Å) and 2 Mn at 2.71 Å", "Fe": "4 Mn at 2.70 Å and 6 Sn (2 at 2.71 and 4 at 2.75 Å)", "Sn1": "4 Mn at 2.70 Å and 2 Fe at 2.71 Å", "Sn2": "2 Fe at 2.75 Å, 4 Mn at 2.78 Å and 3 Sn (1 at 3.07 and 2 at 3.15 Å)"}, "lowest_mixture_of_other_formulas": [{"formula": "Mn3Sn2", "space_group": "Pnma", "share_of_atoms": 0.556, "formation_energy_eV_per_atom": -0.062, "structure_is_from": "the Materials Project"}, {"formula": "Sn", "share_of_atoms": 0.278}, {"formula": "Fe", "share_of_atoms": 0.167}], "energy_above_that_mixture_meV_per_atom": 18}, "notes_on_the_results": {"notes": ["A learned potential took the first steps in at least one of the crystal's relaxations, and DFT finished the one that gave this structure. The crystal may be unstable against a distortion of lower symmetry.", "The values with spin–orbit coupling rest on a further run, with no atom moved and the spins started along c. All the others leave it out. The coupling's change in the states at the Fermi level is only rough, above all near a band's edge, since its tetrahedra aren't corrected for the bands' curvature.", "The formation energy is relative to antiferromagnetic δ-Mn (lower in r²SCAN than its usual form), ferromagnetic bcc Fe and grey Sn.", "The relaxed crystal is itself among the listed phases, one from OQMD.", "In its magnetic order, a distortion strains the crystal by up to 0.4% and shifts atoms by up to 0.07 Å, which is averaged out in the structure that is given.", "The search for the ground state also went on from the structure and moments of another calculation of this crystal, which had ended lower than its usual starts, and whose times aren't counted here. That calculation began from the same starting structure."]}, "run_times": {"relaxation_and_ground_state": ["The learned potential PET-OMat, first guess at the structure, which DFT may not use (6 atoms): 12 s on 4 vCPUs (AMD EPYC).", "r²SCAN single point, 12 runs (spin-polarised): from 7 s (6 atoms, 96 k-points) to 2.8 min (12 atoms, 384 k-points) on 4 vCPUs, summing to 7.2 min.", "r²SCAN single point, 5 runs (spin-polarised): from 9 s (12 atoms, 180 k-points, light settings) to 21 s (24 atoms, 192 k-points) on 16 vCPUs (AMD EPYC), summing to 68 s.", "r²SCAN relaxation, 6 runs (spin-polarised): from 14 s (12 atoms, 180 k-points, 6 steps) to 2.7 min (12 atoms, 384 k-points, 5 steps) on 16 vCPUs, summing to 4.4 min.", "r²SCAN relaxation, 2 runs (12 atoms, 160 k-points, spin-polarised): 1.7 min (2 steps) and 3.0 min (6 steps) on 4 vCPUs (Intel Xeon).", "r²SCAN single point with band energies (12 atoms, 384 k-points, bands at 298 k-points, spin-polarised): 97 s on 16 vCPUs (Intel Xeon).", "r²SCAN single point with density of states (12 atoms, 90 k-points, 720-point k-mesh for the density of states, spin-polarised): 4.5 min on 4 vCPUs (Intel Xeon).", "r²SCAN+SOC single point with density of states (12 atoms, 90 k-points, 720-point k-mesh for the density of states): 9.7 min on 16 vCPUs (Intel Xeon).", "Together these used 5.6 vCPU-hours."]}}